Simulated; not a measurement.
{"formula": "Y3Ga2Sn2", "space_group": "Immm", "property": "Mössbauer parameters", "of": {"nucleus": "119Sn"}, "method": {"name": "r²SCAN", "program": "dft", "known_error": "In our tests its isomer shifts missed 27 measured ones by 0.12 mm/s on average, and its splittings were typically a quarter off, and too large for tin(II)."}, "notes": ["The parameters are for atoms at rest. Velocities are for the γ ray of 23.87 keV. The splitting has the sign of eQVzz, for the excited level's tabulated quadrupole moment Q of −132 mb (Stone, IAEA, INDC(NDS)-0833, 2021).", "The isomer shift is against CaSnO₃ or SnO₂, from the density at the nucleus by a straight line that is fitted to the measured shifts of 27 sites. How well it ranks similar crystals hasn't been tested.", "Spin–orbit coupling is left out, which can move the gradients at and beside Sn. In our tests it moved some heavy elements' by next to nothing, and Bi's in Bi₂Se₃ by over half."], "values": {"sites": {"Sn": {"isomer_shift_mm_per_s": 1.79, "quadrupole_splitting_mm_per_s": 0.84, "Vzz_1e21_V_per_m2": -9.97, "asymmetry": 0.29, "Vzz_axis": "along b"}}}, "structure": {"cell": {"a": 4.223, "b": 4.383, "c": 18.776}, "sites": [["Y", "2a", 0, 0, 0], ["Y", "4j", 0.5, 0, 0.1827], ["Ga", "4i", 0, 0, 0.4366], ["Sn", "4j", 0.5, 0, 0.35]], "relaxed_in": "r²SCAN", "starting_structure": "a calculated one from the Alexandria database"}, "ground_state": {"method": "r²SCAN", "program": "dft", "energy_above_hull_meV_per_atom": 55, "magnetic_order": "none"}, "notes_on_the_results": {"notes": ["By Löwdin's projections, Sn's valence shell holds 1.24 s and 3.03 p electrons, of which the p orbital along the axis of Vzz holds 1.12 electrons, and the two across it 0.95 each on average. These counts move charge from anions to cations, so they compare only between sites with like neighbours, and to about 0.03 electron. In our tests an imbalance of under 0.2 electron followed the gradient poorly. In a few test crystals an s electron was worth about +3.6 mm/s of shift, and a p electron −0.4."]}, "run_times": {"this_property": ["r²SCAN single point with electric field gradients, 2 runs (7 atoms): 10 s (1,125 k-points) and 16 s (2,352 k-points) on 16 vCPUs (AMD EPYC).", "r²SCAN single point (7 atoms, 512 k-points): 24 s on 4 vCPUs (AMD EPYC).", "Together these used 8.5 vCPU-minutes."]}}